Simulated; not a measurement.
{"formula": "Mg2ZrZn", "space_group": "P4mm", "property": "Bader charges", "method": {"name": "r²SCAN, with Bader's analysis of the density", "program": "our DFT code", "known_error": "In our tests on over 100 crystals, our DFT code's and VASP's mean charges of an element differed by 0.01 e in the median, and by about 0.3 e at most, in perchlorates, where our DFT code's match a calculation with all the electrons."}, "notes": ["Sites are numbered by element in the order of the structure's list, and are given only where an element's atoms differ by 0.05 e or more.", "A Bader charge is not an oxidation state: in a salt it's usually smaller, and in an alloy it also counts how the atoms share the space.", "Our own script averages the atoms' charges, and gives any maximum of the density on a bond between two like atoms of a non-metal or metalloid to those atoms.", "Electrons between the atoms, as in an electride, count as an atom's unless the density has a maximum there."], "structure": {"cell": {"a": 3.128, "c": 8.218}, "sites": [["Mg", "1a", 0, 0, 0], ["Mg", "1b", 0.5, 0.5, 0.2789], ["Zr", "1a", 0, 0, 0.5652], ["Zn", "1b", 0.5, 0.5, 0.7873]], "relaxed_in": "r²SCAN", "starting_structure": "a calculated one from the Alexandria database"}, "values": {"mean_charges_e": {"Mg": 0.86, "Zr": -0.09, "Zn": -1.63}, "charges_of_unlike_sites_e": {"Mg1": 0.79, "Mg2": 0.93}, "mean_basin_volumes_Å3": {"Mg": 13.2, "Zr": 27.1, "Zn": 27.0}}, "ground_state": {"method": "r²SCAN", "program": "our DFT code", "energy_above_hull_meV_per_atom": 43, "magnetic_order": "none"}, "run_times": {"this_property": ["Our DFT code, r²SCAN single point with Bader charges (4 atoms, 2,700 k-points): 25 s on 4 vCPUs (AMD EPYC)."]}}